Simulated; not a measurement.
{"formula": "Co3Ir", "space_group": "P6_3/mmc", "property": "Bader charges", "method": {"name": "r²SCAN, with Bader's analysis of the density", "program": "our DFT code", "known_error": "In our tests on over 100 crystals, our DFT code's and VASP's mean charges of an element differed by 0.01 e in the median, and by about 0.3 e at most, in perchlorates, where our DFT code's match a calculation with all the electrons."}, "notes": ["A Bader charge is not an oxidation state: in a salt it's usually smaller, and in an alloy it also counts how the atoms share the space.", "Our own script averages the atoms' charges, and gives any maximum of the density on a bond between two like atoms of a non-metal or metalloid to those atoms.", "Electrons between the atoms, as in an electride, count as an atom's unless the density has a maximum there.", "The values leave out spin–orbit coupling.", "The remaining notes are on the crystal's structure and ground state.", "r²SCAN puts the magnetic metals Cr, Fe and Co too low in energy beside many of their compounds, so one that has been made can seem unstable, most of all where that element is among its competing phases.", "The magnetic orders were compared without spin–orbit coupling, which is strong on Ir, and can change which is lowest.", "r²SCAN can give a metal moments that are too large, or that the real one lacks, and can choose the wrong order."], "structure": {"cell": {"a": 5.144, "c": 4.113}, "sites": [["Co", "6h", 0.8377, 0.6754, 0.25], ["Ir", "2c", "1/3", "2/3", 0.25]], "relaxed_in": "r²SCAN", "starting_structure": "a calculated one from the Open Quantum Materials Database"}, "values": {"mean_charges_e": {"Co": 0.26, "Ir": -0.77}, "mean_basin_volumes_Å3": {"Co": 10.1, "Ir": 16.8}}, "ground_state": {"method": "r²SCAN", "program": "our DFT code", "energy_above_hull_meV_per_atom": 16, "magnetic_order": "ferromagnetic"}, "run_times": {"this_property": ["Our DFT code, r²SCAN single point with Bader charges (8 atoms, 1,200 k-points, spin-polarised): 69 s on 4 vCPUs (AMD EPYC)."]}}